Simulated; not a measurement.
{"formula": "BaSrAsCl", "space_group": "R3m", "property": "spin–orbit splittings at the band edges", "method": {"name": "r²SCAN with spin–orbit coupling", "program": "dft", "known_error": "In our tests on 11 semiconductors with no atom heavier than tellurium, r²SCAN's split-off energies were typically 5% under the measured ones (in Carrier and Wei, arXiv:cond-mat/0403409), while its gaps are usually too narrow, and its spin splittings have had only one test against measurement (Sakano et al., arXiv:1205.3005)."}, "notes": ["The bands, and so the gap, were made self-consistent with spin–orbit coupling, with no atom moved.", "Coordinates of k are in the reciprocal axes of the conventional cell.", "The remaining notes are on the crystal's structure and ground state.", "The gap in r²SCAN+rVV10 is typically 20 to 30% too narrow, by our tests."], "structure": {"cell": {"a": 4.606, "c": 21.706}, "sites": [["Ba", "3a", 0, 0, 0], ["Sr", "3a", 0, 0, 0.4857], ["As", "3a", 0, 0, 0.7477], ["Cl", "3a", 0, 0, 0.2388]], "relaxed_in": "r²SCAN+rVV10", "starting_structure": "a calculated one from the Open Quantum Materials Database"}, "values": {"r²SCAN_gap_without_the_coupling_eV": 1.46, "r²SCAN_gap_with_the_coupling_eV": 1.39, "valence_top_at": "Γ", "conduction_bottom_at": "zone-boundary point k = (0, 0.5, 1)", "valence_spin_splitting_meV": 0, "valence_spin_splitting_coefficient_α_eV_Å": "under 0.05", "conduction_spin_splitting_meV": 0, "conduction_spin_splitting_coefficient_α_eV_Å": "under 0.05"}, "ground_state": {"method": "r²SCAN+rVV10", "program": "dft", "energy_above_hull_meV_per_atom": 20, "magnetic_order": "none"}, "notes_on_the_results": {"notes": ["Without the coupling, neither edge is a threefold level that lies clear of the other bands, so no split-off energy is given.", "Spins at the valence edge: the band's two branches lie within 1 meV of each other. Near Γ they have no splitting that is linear in k, or one with a coefficient under 0.05 eV Å.", "Spins at the conduction edge: the band's two branches lie within 1 meV of each other. Near the zone-boundary point k = (0, 0.5, 1) they have no splitting that is linear in k, or one with a coefficient under 0.05 eV Å. The fit gives about 0.049, which is too small to be resolved here."]}, "run_times": {"this_property": ["r²SCAN single point, 2 runs (4 atoms): 3 s (108 k-points) and 5 s (320 k-points) on 4 vCPUs (AMD EPYC).", "r²SCAN single point with band energies, 2 runs (4 atoms, 108 k-points): 5 s (bands at 8 k-points) and 6 s (bands at 68 k-points) on 4 vCPUs.", "r²SCAN+SOC single point with band energies (4 atoms, 108 k-points, with a search for the band edges over many further k-points): 5 s on 16 vCPUs (AMD EPYC).", "Together these used 2.6 vCPU-minutes."]}}